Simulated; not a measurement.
{"formula": "GaTaO4", "space_group": "P2/c", "property": "effective masses", "method": {"name": "r²SCAN without spin–orbit coupling or phonons, as the bare bands' conductivity masses, averaged over each edge's carriers at 300 K", "program": "The DFT code and BoltzTraP2 26.3.1", "known_error": "In our tests against HSE06 with spin–orbit coupling, r²SCAN's mean masses were 8% off for the electrons of 12 semiconductors and 13% off for the holes of nine, which were mostly too light."}, "notes": ["A carrier's mass is the harmonic mean over directions.", "The distance to the next band is the least at one k-point, among the states within 0.1 eV of the edge.", "Coordinates of k are in the reciprocal axes of the conventional cell.", "The remaining notes are on the crystal's structure and ground state.", "In a wide-gap oxide of Ti, V, Nb, Ta, Mo or W, the gap in r²SCAN is typically 0 to 15% below the measured edge of absorption, by our tests."], "caution": "Some of these results are doubtful; see the notes after them.", "structure": {"cell": {"a": 4.595, "b": 5.574, "c": 4.966, "beta": 90.53}, "sites": [["Ga", "2e", 0, 0.1617, 0.25], ["Ta", "2f", 0.5, 0.6797, 0.25], ["O", "4g", 0.229, 0.1139, 0.9207], ["O", "4g", 0.2718, 0.386, 0.4194]], "relaxed_in": "r²SCAN", "starting_structure": "a calculated one from the Materials Cloud three-dimensional crystals database, as copied in the data set Massive Atomic Diversity"}, "values": {"electron_mass_mₑ": 1.0, "electron_masses_by_direction_mₑ": {"at 18° from the normal to the ab plane": 0.63, "along b": 1.2, "at 18° from a": 1.7}, "electron_density_of_states_mass_mₑ": 1.7, "effective_density_of_conduction_states_at_300_K_per_cm3": 5.4e+19, "conduction_bottom_at": "near k = (0.12, 0.01, −0.45)", "distance_to_the_next_conduction_band_eV": 0.02, "hole_mass_mₑ": 2.7, "hole_masses_by_direction_mₑ": {"at 15° from the normal to the bc plane": 1.9, "at 15° from c": 2.8, "along b": 4.6}, "hole_density_of_states_mass_mₑ": 7.3, "effective_density_of_valence_states_at_300_K_per_cm3": 5e+20, "valence_top_at": "near k = (0.37, 0, −0.1)", "distance_to_the_next_valence_band_eV": 0.0}, "ground_state": {"method": "r²SCAN", "program": "dft", "energy_above_hull_meV_per_atom": 0, "magnetic_order": "none"}, "notes_on_the_results": {"notes": ["HSE06 puts the valence top at Γ, so the holes' masses may differ from these."]}, "run_times": {"this_property": ["r²SCAN single point with band energies, 2 runs (12 atoms, 72 k-points): 4 s (bands at 2 k-points) and 9 s (bands at 126 k-points) on 4 vCPUs (AMD EPYC).", "r²SCAN single point with band energies, 4 runs (12 atoms, 72 k-points): from 9 s (bands at 296 k-points) to 14 s (bands at 248 k-points) on 16 vCPUs (Intel Xeon), summing to 44 s.", "BoltzTraP2, band interpolation and Boltzmann transport (12 atoms, 6 bands, 630 irreducible k-points): 11 s on 4 vCPUs (AMD EPYC).", "Together these used 13 vCPU-minutes."]}}